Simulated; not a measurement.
{"formula": "Ca2LaPtO6", "space_group": "P2_1/c", "property": "electric field gradients and quadrupole couplings", "method": {"name": "r²SCAN", "program": "dft", "known_error": "In our tests on 74 crystals, none a known magnet or with a U, 83 quadrupole couplings lay typically 10% from the measured ones, but small ones can be far off, and in four salts with nearly degenerate d orbitals Fe's Mössbauer splittings were mostly 1.6 to 3 times too large."}, "notes": ["The gradients are for atoms at rest. Vzz is the tensor's principal value of largest size. A coupling is the size of eQVzz/h, for the isotope's tabulated quadrupole moment Q (Stone, IAEA, INDC(NDS)-0833, 2021). A site's number counts its element's sites in the structure's order.", "Spin–orbit coupling is left out, which can move the gradients at and beside Pt. In our tests it moved some heavy elements' by next to nothing, and Bi's in Bi₂Se₃ by over half.", "The gradients are those of the magnetic state, whose order, uneven filling of the orbitals or slight distortion can give a site a gradient or an asymmetry that the structure's symmetry forbids. Where it makes a site's atoms differ, the largest is given. An NQR line leaves out the hyperfine field of that order, which would split it.", "The remaining notes are on the crystal's structure and ground state.", "Without a U, r²SCAN can turn an insulating oxide or halide with moments into a metal.", "The magnetic orders were compared without spin–orbit coupling, which is strong on Pt, and can change which is lowest.", "r²SCAN can give a metal moments that are too large, or that the real one lacks, and can choose the wrong order."], "caution": "Some of these results are doubtful; see the notes after them.", "values": {"sites": {"Ca": {"Vzz_1e21_V_per_m2": -2.94, "asymmetry": 0.91, "isotope": "43Ca", "quadrupole_coupling_size_MHz": 2.9, "highest_NQR_line_MHz": 0.566}, "La": {"Vzz_1e21_V_per_m2": 9.81, "asymmetry": 0.93, "Vzz_axis": "at 77° to its shortest bond (to O)", "isotope": "139La", "quadrupole_coupling_size_MHz": 48.8, "highest_NQR_line_MHz": 9.49}, "Pt": {"Vzz_1e21_V_per_m2": null}, "O1": {"Vzz_1e21_V_per_m2": 10.6, "asymmetry": 0.16, "isotope": "17O", "quadrupole_coupling_size_MHz": 6.57, "highest_NQR_line_MHz": 1.96}, "O2": {"Vzz_1e21_V_per_m2": 10.2, "asymmetry": 0.3, "isotope": "17O", "quadrupole_coupling_size_MHz": 6.3, "highest_NQR_line_MHz": 1.86}, "O3": {"Vzz_1e21_V_per_m2": 9.92, "asymmetry": 0.45, "isotope": "17O", "quadrupole_coupling_size_MHz": 6.14, "highest_NQR_line_MHz": 1.78}}}, "structure": {"cell": {"a": 5.668, "b": 5.923, "c": 9.877, "beta": 124.12}, "sites": [["Ca", "4e", 0.2699, 0.0574, 0.7464], ["La", "2a", 0, 0, 0], ["Pt", "2d", 0.5, 0, 0.5], ["O", "4e", 0.1512, 0.0614, 0.2787], ["O", "4e", 0.2813, 0.6843, 0.0624], ["O", "4e", 0.4094, 0.2261, 0.078]], "relaxed_in": "r²SCAN", "starting_structure": "a calculated one from the Alexandria database"}, "ground_state": {"method": "r²SCAN", "program": "dft", "energy_above_hull_meV_per_atom": 111, "magnetic_order": "ferromagnetic"}, "notes_on_the_results": {"notes": ["In 10²¹ V/m², Vzz comes out as −21.6 (asymmetry 0.44) at Pt. That isn't given as a value, since it's what is left of large parts that cancel, on which our codes have disagreed.", "At Ca, O1, O2 and O3, a coarser mesh of k-points may change the gradient by up to a quarter, or by 0.04 × 10²¹ V/m² where it is small.", "Where the asymmetry is near 1, Vzz's sign and axis say little.", "The remaining notes are on the crystal's structure and ground state.", "Spin–orbit coupling takes the ground state's density of states at the Fermi level from 0.33 to 0.51 per eV per atom. So large a change may come from a sharp peak, and is then unreliable.", "Spin–orbit coupling takes the ground state's largest spin moment from 0.35 to 0.21 μB."]}, "run_times": {"this_property": ["r²SCAN single point with electric field gradients, 2 runs (20 atoms, spin-polarised): 82 s (336 k-points) and 2.4 min (672 k-points) on 16 vCPUs (AMD EPYC)."]}}